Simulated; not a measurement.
{"material": "amorphous SiO₂/largely crystalline HfO₂ with an oxide layer of 50% B and 50% Ca", "family": "dipole layers between amorphous silica and largely crystalline hafnia", "design": {"dopant": "Ca", "codopant": "B", "share": 50}, "added_cations_1e14_per_cm2": {"B": 3.63, "Ca": 3.63}, "method": "Learned potentials made this structure. NEP89 quenched the two films, and PET-MAD relaxed them, and then, with every mass set to 25 u, melted the middle of the stack at 5000 K, held it at 3200 K for 4.5 ps, cooled it to 1400 K in 9 ps and then to 100 K, and relaxed it. r²SCAN at 500 eV (PAW, Γ point, dipole correction) then relaxed it for up to 12 steps, towards 0.12 eV/Å. Atoms tagged 0 stayed where the potentials put them, and those tagged 2 moved as one body. The undoped stacks' and crystalline oxides' values were calculated beforehand in the DFT code, with the same PAW files. A threshold shift is the vacuum step of a blank, which is the same stack with a layer of HfO₂, less this stack's.", "check_against_measurements": "This method missed its check: for six elements, differences between mean shifts were 0.32 V off, where 0.25 was allowed and predicting no change gives 0.44. That supports a large change's direction, and not its size. The other quantities are unchecked. No measured shift was compared for B. No measured shift was compared for Ca.", "limits": "There is no silicon channel, gate metal or fixed charge, and the layer was put at the interface by hand. The potentials have no explicit long-range electrostatics. PET-MAD's energies favour large dipoles more than r²SCAN's do, so it probably exaggerates differences between layers. The slab's free faces can set its gap. The melt's height is fixed by an assumed volume for each oxide, which the added thickness mostly repeats.", "note": "This is one small glass. Its step scatters from glass to glass by 0.6 to 1.2 V, depending on the layer, so only the mean of many is a prediction. A state's shares are as the DFT code divides it among the atoms, and another division would give other shares.", "zero_of_the_shifts": "The blank only adds HfO₂ to HfO₂, which should shift nothing, yet its vacuum step lies 0.26 ± 0.05 V from that of the stack with no layer, for an unknown cause. So the zero of these shifts is unsure by about that much, and those from the blank were mostly more negative than the measured ones.", "threshold_shift_of_all_cells_V": {"mean": -0.657, "standard_error": 0.076, "cells": 128, "mean_from_the_stack_with_no_layer": -0.392}, "r2SCAN": {"vacuum_step_hafnia_less_silica_eV": -1.321, "slab_gap_eV": 3.994, "highest_filled_state_shares": {"O": 0.94, "Si": 0.05, "Hf": 0.0, "B": 0.0, "Ca": 0.02}, "lowest_empty_state_shares": {"O": 0.42, "Si": 0.0, "Hf": 0.58, "B": 0.0, "Ca": 0.01}, "threshold_shift_V": 0.314, "largest_force_left_eV_per_angstrom": 0.078, "dopants": {"B": {"effective_coordination_number": 2.97, "oxygen_bond_angstrom": 1.37, "share_of_its_oxygens_on_Si": 0.18, "share_of_its_oxygens_on_Hf": 0.73}, "Ca": {"effective_coordination_number": 4.61, "oxygen_bond_angstrom": 2.345, "share_of_its_oxygens_on_Si": 0.37, "share_of_its_oxygens_on_Hf": 0.68}}, "Si_O_Si_bridges": 43, "oxygens_on_one_Si": 10, "O_O_bonds": 0}, "structure_from_the_learned_potentials": {"cell_angstrom": [10.5, 10.5, 28.0], "elements": "O Si O Si O O O O O O Si O Si O O O O Si O Si O O O Si O O Si O O O O Si Si Si O O Si O Si O O O O O O O Si Si Si O Si O Si Si O Si O O O O Si O Si Si O O O O O O Si O O Hf O O Hf Hf Hf Hf O Hf O O Hf O Hf Hf Hf Hf O Hf O O O Hf O O Hf Hf O O O O O O O O O O O Hf Hf O O O O O Hf O Hf Hf O Hf Hf O O O Hf O O O O O O O Hf O O O O O O O B Ca O Ca O O O O O Ca B O B O Ca B O O", "tags": "011100111010010010100100011001100000111000110001110100000111101111111011211212222112122221111221122112222122121211212221211211122221121111121211111111111111111111", "positions_angstrom": [[3.092, 1.121, 7.388], [0.803, 9.569, 10.427], [5.598, 5.815, 9.153], [7.244, 8.309, 10.757], [2.183, 6.984, 5.597], [3.866, 6.94, 7.638], [1.549, 2.186, 9.421], [10.441, 8.336, 9.794], [4.611, 1.846, 11.851], [9.058, 6.115, 8.306], [3.361, 1.429, 12.763], [5.565, 9.463, 7.23], [1.804, 0.98, 8.354], [0.261, 5.717, 10.283], [3.583, 2.873, 5.574], [0.832, 9.074, 6.236], [6.023, 2.835, 9.893], [8.568, 6.41, 6.796], [1.874, 10.124, 9.316], [7.041, 9.083, 7.792], [3.903, 4.361, 7.871], [6.131, 7.123, 11.268], [1.005, 6.893, 7.909], [4.42, 4.039, 6.357], [9.868, 6.897, 5.907], [8.162, 7.065, 10.222], [6.92, 4.238, 13.844], [9.535, 0.22, 5.228], [8.294, 2.97, 7.857], [1.97, 1.671, 11.983], [5.128, 0.756, 15.286], [8.001, 0.454, 5.76], [0.483, 0.132, 5.962], [3.167, 1.306, 5.783], [6.786, 10.088, 5.022], [8.024, 4.979, 6.173], [3.353, 5.462, 11.59], [10.285, 5.417, 12.911], [0.458, 4.79, 11.6], [7.524, 7.674, 7.038], [7.779, 2.079, 5.582], [0.487, 0.898, 7.409], [6.905, 9.125, 9.399], [1.398, 9.125, 11.884], [7.997, 10.326, 7.29], [5.934, 3.531, 6.564], [3.774, 6.914, 5.993], [7.667, 3.053, 9.476], [5.505, 3.113, 11.399], [3.456, 10.32, 13.039], [7.532, 3.424, 6.506], [7.572, 5.649, 13.508], [3.947, 5.738, 8.744], [5.308, 9.598, 5.633], [4.627, 8.132, 5.282], [0.841, 7.464, 6.385], [4.285, 0.281, 5.216], [7.706, 4.603, 10.135], [7.63, 9.211, 11.996], [10.496, 0.487, 10.856], [0.836, 1.936, 10.861], [4.343, 5.45, 5.529], [10.357, 6.782, 9.128], [6.861, 5.988, 10.16], [8.393, 1.951, 10.304], [2.047, 4.601, 11.931], [4.667, 4.504, 11.583], [3.102, 5.974, 10.063], [6.671, 3.203, 12.576], [1.712, 0.873, 5.151], [2.062, 9.511, 13.329], [10.493, 3.229, 11.345], [3.758, 2.981, 20.971], [4.687, 2.616, 15.752], [0.075, 1.038, 16.601], [8.958, 8.228, 22.925], [1.434, 1.822, 15.399], [10.255, 2.976, 22.554], [2.344, 8.229, 21.453], [5.007, 2.977, 22.555], [6.478, 9.977, 21.163], [7.675, 9.82, 18.549], [4.966, 1.675, 18.622], [9.007, 6.476, 20.968], [8.839, 2.18, 16.139], [8.958, 1.23, 22.925], [10.255, 6.476, 22.553], [10.256, 9.976, 22.554], [7.592, 1.227, 21.45], [9.601, 5.148, 14.744], [1.598, 7.269, 17.533], [3.444, 3.147, 18.694], [5.519, 4.352, 14.72], [9.007, 9.976, 20.968], [3.709, 8.23, 22.929], [4.663, 5.907, 16.042], [2.825, 2.184, 16.753], [3.708, 4.733, 22.93], [2.342, 4.73, 21.454], [5.588, 6.214, 19.192], [10.254, 5.869, 18.115], [0.899, 4.727, 22.976], [3.708, 1.23, 22.928], [8.958, 4.728, 22.926], [1.23, 6.479, 21.165], [2.311, 8.127, 14.157], [9.009, 2.977, 20.967], [6.152, 8.226, 22.974], [7.558, 1.191, 19.343], [6.48, 2.976, 21.165], [5.034, 7.713, 15.147], [5.006, 9.976, 22.555], [3.852, 10.411, 18.825], [7.192, 7.918, 19.306], [6.151, 1.226, 22.976], [3.22, 2.293, 14.143], [1.229, 2.977, 21.166], [1.23, 9.979, 21.165], [7.593, 4.727, 21.45], [4.087, 4.21, 16.947], [2.342, 1.228, 21.454], [8.398, 6.694, 17.849], [5.141, 4.308, 19.21], [7.592, 8.227, 21.45], [5.057, 9.485, 16.058], [2.127, 4.46, 19.332], [8.328, 0.774, 14.524], [3.758, 9.978, 20.97], [5.006, 6.476, 22.554], [6.479, 6.476, 21.163], [3.758, 6.48, 20.97], [7.522, 4.999, 19.268], [9.135, 8.615, 17.77], [0.9, 8.227, 22.977], [8.143, 3.597, 14.736], [2.478, 1.29, 19.319], [6.801, 2.981, 18.617], [0.027, 3.224, 15.206], [6.538, 2.719, 16.677], [0.9, 1.226, 22.978], [1.25, 10.453, 14.403], [6.151, 4.726, 22.976], [8.587, 6.409, 15.921], [3.238, 9.8, 17.001], [2.752, 7.484, 18.279], [6.778, 7.711, 13.632], [3.435, 6.738, 12.579], [0.746, 9.342, 16.68], [3.104, 5.98, 14.808], [2.759, 8.439, 19.257], [3.92, 6.821, 17.941], [0.641, 5.818, 15.908], [7.945, 0.342, 16.76], [10.38, 3.869, 19.232], [2.95, 6.925, 13.871], [5.713, 9.626, 17.974], [0.692, 6.235, 17.169], [6.32, 6.279, 17.334], [8.331, 0.872, 12.141], [7.763, 10.422, 15.424], [8.787, 3.103, 17.864], [7.057, 9.3, 15.221]]}, "structure_after_r2SCAN": {"cell_angstrom": [10.5, 10.5, 28.0], "elements": "O Si O Si O O O O O O Si O Si O O O O Si O Si O O O Si O O Si O O O O Si Si Si O O Si O Si O O O O O O O Si Si Si O Si O Si Si O Si O O O O Si O Si Si O O O O O O Si O O Hf O O Hf Hf Hf Hf O Hf O O Hf O Hf Hf Hf Hf O Hf O O O Hf O O Hf Hf O O O O O O O O O O O Hf Hf O O O O O Hf O Hf Hf O Hf Hf O O O Hf O O O O O O O Hf O O O O O O O B Ca O Ca O O O O O Ca B O B O Ca B O O", "tags": "011100111010010010100100011001100000111000110001110100000111101111111011211212222112122221111221122112222122121211212221211211122221121111121211111111111111111111", "positions_angstrom": [[3.092, 1.121, 7.388], [0.735, 9.484, 10.32], [5.587, 5.772, 9.131], [7.173, 8.173, 10.75], [2.183, 6.984, 5.597], [3.866, 6.94, 7.638], [1.536, 2.137, 9.458], [10.323, 8.298, 9.688], [4.314, 1.634, 11.398], [9.058, 6.115, 8.306], [3.255, 1.186, 12.513], [5.565, 9.463, 7.23], [1.804, 0.98, 8.354], [0.286, 5.649, 10.189], [3.583, 2.873, 5.574], [0.832, 9.074, 6.236], [5.968, 2.66, 9.64], [8.568, 6.41, 6.796], [1.842, 10.079, 9.266], [7.041, 9.083, 7.792], [3.903, 4.361, 7.871], [6.061, 6.99, 11.269], [1.005, 6.893, 7.909], [4.42, 4.039, 6.357], [9.868, 6.897, 5.907], [8.106, 6.923, 10.258], [6.832, 3.764, 13.566], [9.535, 0.22, 5.228], [8.294, 2.97, 7.857], [1.745, 1.519, 12.035], [5.1, 0.23, 15.01], [8.001, 0.454, 5.76], [0.483, 0.132, 5.962], [3.167, 1.306, 5.783], [6.786, 10.088, 5.022], [8.024, 4.979, 6.173], [3.325, 5.244, 11.488], [10.251, 5.359, 12.75], [0.428, 4.684, 11.47], [7.524, 7.674, 7.038], [7.779, 2.079, 5.582], [0.487, 0.898, 7.409], [6.905, 9.038, 9.401], [1.306, 8.885, 11.726], [7.997, 10.326, 7.29], [5.934, 3.531, 6.564], [3.774, 6.914, 5.993], [7.627, 2.941, 9.42], [5.354, 2.836, 11.118], [3.397, 10.073, 12.707], [7.532, 3.424, 6.506], [7.483, 5.144, 13.136], [3.947, 5.738, 8.744], [5.308, 9.598, 5.633], [4.627, 8.132, 5.282], [0.841, 7.464, 6.385], [4.285, 0.281, 5.216], [7.605, 4.451, 10.151], [7.583, 9.027, 12.007], [10.405, 0.367, 10.761], [0.705, 1.828, 10.825], [4.343, 5.45, 5.529], [10.354, 6.746, 9.088], [6.812, 5.86, 10.191], [8.332, 1.82, 10.236], [2.003, 4.4, 11.806], [4.626, 4.273, 11.4], [3.056, 5.899, 10.03], [6.469, 2.702, 12.346], [1.712, 0.873, 5.151], [2.061, 9.231, 13.122], [10.379, 3.15, 11.252], [3.733, 2.457, 20.678], [4.701, 2.082, 15.562], [0.088, 0.68, 16.328], [8.934, 7.703, 22.632], [1.404, 1.5, 15.127], [10.23, 2.452, 22.26], [2.319, 7.705, 21.16], [4.982, 2.453, 22.262], [6.454, 9.453, 20.87], [7.675, 9.328, 18.308], [4.94, 1.21, 18.191], [8.983, 5.952, 20.674], [8.814, 1.772, 15.866], [8.933, 0.705, 22.632], [10.23, 5.952, 22.26], [10.232, 9.452, 22.261], [7.568, 0.702, 21.157], [9.515, 4.745, 14.454], [1.537, 6.809, 17.29], [3.407, 2.647, 18.415], [5.484, 3.881, 14.501], [8.982, 9.451, 20.675], [3.685, 7.705, 22.636], [4.631, 5.412, 15.785], [2.787, 1.706, 16.503], [3.684, 4.209, 22.636], [2.318, 4.206, 21.161], [5.527, 5.696, 18.932], [10.174, 5.391, 17.788], [0.875, 4.203, 22.682], [3.684, 0.706, 22.635], [8.934, 4.204, 22.633], [1.205, 5.954, 20.871], [2.354, 7.89, 14.008], [8.984, 2.453, 20.674], [6.127, 7.702, 22.68], [7.507, 0.698, 19.078], [6.456, 2.452, 20.872], [5.102, 7.207, 14.869], [4.982, 9.452, 22.261], [3.854, 9.895, 18.538], [7.173, 7.405, 19.027], [6.126, 0.702, 22.683], [3.303, 1.962, 13.939], [1.205, 2.453, 20.873], [1.205, 9.455, 20.872], [7.569, 4.202, 21.157], [4.083, 3.714, 16.694], [2.317, 0.704, 21.161], [8.323, 6.226, 17.55], [5.112, 3.8, 18.949], [7.568, 7.703, 21.157], [5.049, 8.968, 15.792], [2.084, 3.961, 19.04], [8.299, 0.318, 14.349], [3.733, 9.454, 20.677], [4.981, 5.952, 22.26], [6.454, 5.952, 20.87], [3.734, 5.956, 20.676], [7.492, 4.501, 18.985], [9.103, 8.117, 17.47], [0.876, 7.703, 22.684], [8.1, 3.11, 14.375], [2.488, 0.768, 19.041], [6.791, 2.485, 18.334], [-0.028, 2.886, 14.952], [6.596, 2.246, 16.378], [0.876, 0.702, 22.684], [1.256, 10.144, 14.204], [6.126, 4.202, 22.682], [8.436, 5.977, 15.58], [3.234, 9.275, 16.747], [2.707, 6.985, 18.004], [7.002, 7.264, 13.566], [3.473, 6.47, 12.505], [0.785, 8.969, 16.407], [3.006, 5.683, 14.689], [2.744, 7.94, 18.983], [3.863, 6.304, 17.675], [0.53, 5.501, 15.58], [8.013, -0.082, 16.597], [10.323, 3.436, 18.968], [2.956, 6.655, 13.768], [5.709, 9.142, 17.721], [0.615, 5.823, 16.866], [6.267, 5.794, 17.08], [8.165, 0.686, 12.048], [7.786, 9.978, 15.287], [8.767, 2.628, 17.624], [7.08, 8.847, 15.143]]}, "run_times": ["melt and quench of 2 cells with the learned potential PET-MAD, 64 runs (162 atoms): 2,116 to 6,489 s each on 4 vCPUs (AMD EPYC, Intel Xeon).", "r²SCAN relaxation, 128 runs (162 atoms): 113 to 1,052 s each on 16 vCPUs (AMD EPYC, Intel Xeon).", "HSE06 single point, 4 runs (162 atoms): 430 to 796 s each on 16 vCPUs (AMD EPYC, Intel Xeon)."]}